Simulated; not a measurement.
{"film": "amorphous InGaZnO₄ of low density (4.75 g/cm³)", "defect": "one added H", "series": "Added H atoms in amorphous InGaZnO₄ of low density (4.75 g/cm³), from site to site", "method": "Plane-wave PAW DFT in our DFT code, at the one k-point (¼, ¼, ¼) and at the film's own fixed lattice. r²SCAN found the structures, with the middle of a smooth cutoff at 330 eV in the searches and then at 540 eV. HSE06, DD-PBE0 and HISS are single points at those structures, at 510 eV. DD-PBE0 has 1/ε∞ = 0.337 of exact exchange, by the film's calculated ε∞, and HISS is a double range-separated hybrid. An even number of electrons was relaxed without spin, and then tested for a lower magnetic state in r²SCAN, but in the hybrids only at saddles with a narrow gap. \"HSE06, relaxed\" is no single point, but has each structure converged again in HSE06. At each charge DFT relaxed starting structures about the site, and for a full shell that stayed there a learned potential proposed more. The lowest form at the site was taken, which needn't be the lowest in the cell. Where hops were searched, it then settled, step by step, into any lower minimum that it reaches with its electrons kept, either over less than 0.2 eV or, if that minimum is no hop away, by a way no higher than its lowest hop. Values are for the settled form unless they say otherwise. H was searched throughout one sphere, of radius 3.5 Å about an O, so its forms lie at different places. At +1 it's a hydroxyl. At −1 it was searched as H⁻ on metal, and separately as a hydroxyl beside two electrons that metals trap within 4.2 Å of the H, and a level takes the lower of those in each method unless it says otherwise. That second search mostly began by drawing two metals together as the O between them made way. It had no learned potential, hops or settling, so how fast its form arises is unknown, and charge 0 wasn't started from it. A hop moves an O or H by over 1.5 Å to another site, or changes what an H is bonded to. It keeps any trapped electrons at every minimum and saddle on its way, and in r²SCAN has a barrier back of at least 0.15 eV. Its barrier is r²SCAN's highest saddle over the start, with no zero-point energy or correction for images. Where it has several, those within 0.1 eV of that one were tested too, and some lower ones, as where its prefactor is large. Its rate adds the waiting time over any of them that lengthens the wait by a quarter or more in some method. An untested one may still be the slowest. A rate is along that one way, and counts no time in any minimum but the start. A hop's end may fall further. A single hop may be undone, so these aren't the activation energies of diffusion. Climbing-image nudged elastic bands (NEBs) ran towards the likeliest neighbouring minima. A saddle was sought at each hump, and any that converged was relaxed down both sides, until saddles, or NEBs with no hump, joined the two ends, or a few rounds had run. The lowest hops found are given, with each sort of end in turn. Rates are from harmonic transition-state theory with quantum modes and no thermal expansion, times Skodje and Truhlar's tunnelling factor for a parabolic barrier. A prefactor is one saddle's rate divided by exp(−barrier/kT), so it includes the zero-point energy, which the barrier leaves out. Every method's rate has r²SCAN's prefactor, in which any other mode within 15 cm⁻¹ of zero counts as 15. The modes are the whole cell's, at the lower cutoff. Structures and charges are r²SCAN's. In, Ga and Zn count as bonded to O within 2.65, 2.35 and 2.5 Å, and to H within 2.45, 2.2 and 2.25. A bond to O is broken or made if it passes that by 0.15 Å on both sides. Coordinates are in Å from the O, the vacant site, the H or the middle of two H.", "film's_making": "The film is modelled by 8 cubic, periodic and stoichiometric cells of 168 atoms, with no surface and no hydrogen of their own. A learned potential cooled each from a melt, at 10 K/ps from 1,900 to 700 K, in a swollen box that it then released, which left it less dense, with wider voids. r²SCAN relaxed the cells to zero pressure, though a cube keeps a shear stress of about 1 GPa, and aged them: it put a vacancy (neutral, and +2) or a proton at each O, or a hydride beside each metal atom, relaxed, undid that and relaxed again, and kept any form that was over 0.04 eV lower with no O–O or metal–metal bond. A wider search can still find lower ones. A sputtered or ALD film isn't made so, and its structure may differ.", "known_errors": "At 34 sites r²SCAN's search was repeated with twice the effort and another seed. Of their 50 lowest barriers, 37 stayed within 0.05 eV. The rest moved by a median of 24%, and three several-fold, mostly as the defect began in another form. At the full cutoff and with opposite finite differences, 12 hops' r²SCAN prefactors moved by 0.08 of a decade (root mean square; 20%), but the harmonic approximation itself wasn't tested. Converged again in cells eight times as large, in r²SCAN at the lower cutoff, 61 barriers moved by 0.10 eV (root mean square; 12% of their mean), and most where the defect rearranges the film widely. Nine more had saddles whose filled level lay over r²SCAN's conduction edge or within 0.3 eV of it, and at least four of those ionised. Even with their electrons kept at the defect, the nine fell by 25% on average (17% in HSE06 at those structures), and two by over 75%. At the same structures, 31 r²SCAN barriers differed in VASP by 0.05 eV (root mean square; 6%). Against the RPA at the same structures, 36 barriers of defects with H were on average 12% lower in r²SCAN, and 7 to 8% in HSE06 and DD-PBE0, while HISS's scattered by 12%. For 24 of bare vacancies, the root mean square difference was 5% in HSE06 and DD-PBE0, 10% in r²SCAN and 14% in HISS. ", "lab_check": "We found no measurement of single hops in a film, or of H⁻'s, so only H⁺'s long-range diffusion was tested. For H⁺ in crystalline In₂O₃, HSE06's diffusivity at 450 °C was 6 times the measured one, within our bar of 30 times, but its activation energy was 44% (0.21 eV) too high, which misses our bar of 25%. In amorphous InGaZnO₄, HSE06's diffusivity (a geometric mean of eight cells) was off from four measured ones by a factor of 12 (from the logarithms' root mean square), within the bar of 30, being about 12 times too low at 100 °C and 19 times too high at 400. Its activation energy was 54% (0.44 eV) over the slope through those four, which misses the bar of 25%, and the other methods' were 46 to 68% over. The search was widened after the first comparison, in which HSE06 had a factor of 14 and 61%. The four are from one study, by way of a later paper's figure, of films rich in H whose ratio we took to be 1:1:1, and don't lie on one line: deuterium's slope up to 200 °C is 0.89 eV, and H's from 300 °C is 1.29. In crystalline ZnO, where we set no bar as measured slopes disagree, HSE06's diffusivity at 300 °C was about 85 times two measured ones, which traps may lower. Models of films' anneals and transistors' drift that were built on like calculations have missed their tests against measurements.", "cell": {"atoms": "In24 Ga24 Zn24 O96", "side_Å": 13.74, "film's_density_g/cm³": 4.75}, "site": "cell 7, site 148, an O that was chosen at random, apart from its cell's others", "charges": [{"charge": "+1", "start": {"hydrogen_is": "a hydroxyl", "hydrogen": [{"nearest_O_Å": 0.964, "next_O_Å": 3.07, "between_those_O_Å": 3.08, "nearest_O's_metals": "Ga at 1.87 Å (4 O), In at 2.21 Å (6 O)", "Bader_charge_e": 0.6}]}, "search": "14 relaxations at neighbouring places, 26 NEBs and 46 saddles", "hops": [{"hop": "the proton moves to another O", "saddles_on_the_way": 2, "at_the_highest": "a rearrangement on the way", "H_moves_Å": [3.65], "film's_change": {"furthest_move": "O by 0.71 Å", "move_over_0.5_Å": "1 O and 1 In", "bonds_made": "1 In–O"}, "saddle": {"its_unstable_mode_moves_most": "H", "hydrogen": [{"nearest_O_Å": 0.995, "next_O_Å": 1.74, "between_those_O_Å": 2.7, "nearest_O's_metals": "Ga at 1.97 Å (4 O), In at 2.25 Å (4 O), In at 2.42 Å (6 O)", "Bader_charge_e": 0.59}], "atoms_within_3.5_Å_of_the_moving_H_xyz": "H 0.00 0.00 0.00; O -0.85 0.09 -0.51; O 1.68 0.18 0.45; In 0.66 0.43 -2.14; Ga -1.72 1.41 0.67; In 0.72 -0.54 2.18; O 0.08 -2.26 0.81; O -0.79 0.91 2.10; In -1.19 -2.24 -1.04; O -0.17 -1.34 -2.76; Ga 3.24 -0.38 -0.29; O -1.44 3.04 -0.05; O 2.65 -0.08 -2.07", "imaginary_wavenumber_cm⁻¹": 61}, "end": {"hydrogen_is": "a hydroxyl", "hydrogen": [{"nearest_O_Å": 0.975, "next_O_Å": 1.86, "between_those_O_Å": 2.74, "nearest_O's_metals": "Ga at 1.97 Å (4 O), In at 2.28 Å (5 O), In at 2.44 Å (6 O)", "Bader_charge_e": 0.56}]}, "end_over_the_start_eV": {"r²SCAN": 0.64, "HSE06": 0.69, "DD-PBE0": 0.7, "HISS": 0.73, "HSE06, relaxed": 0.69}, "barrier_eV": {"r²SCAN": 0.88, "HSE06": 0.94, "DD-PBE0": 0.98, "HISS": 1.03, "HSE06, relaxed": 0.94}, "barrier's_range_across_methods": {"eV": 0.15, "percent_of_their_mean": 16}, "repeats": [{"method": "Exact exchange with RPA correlation in our DFT code, on r²SCAN's orbitals, with a screening cutoff of 200 eV and at the same k-point and structures. The program warns of so coarse a mesh, but in one InGaZnO₄ cell a 2×2×2 one moved a level and two barriers by under 0.01 eV (about 1% of a barrier).", "barrier_eV": 0.95}], "zero-point_change_eV": 0.01, "rates": {"100 °C": {"prefactor_THz": 0.47, "log10_of_the_rate_per_second": {"r²SCAN": -0.2, "HSE06": -1.0, "DD-PBE0": -1.6, "HISS": -2.3, "HSE06, relaxed": -1.0}, "range_in_decades": 2.1, "H's_rate_over_D's": 1.0}, "250 °C": {"prefactor_THz": 0.44, "log10_of_the_rate_per_second": {"r²SCAN": 3.2, "HSE06": 2.6, "DD-PBE0": 2.2, "HISS": 1.7, "HSE06, relaxed": 2.6}, "range_in_decades": 1.5, "H's_rate_over_D's": 1.1}, "400 °C": {"prefactor_THz": 0.42, "log10_of_the_rate_per_second": {"r²SCAN": 5.0, "HSE06": 4.6, "DD-PBE0": 4.3, "HISS": 3.9, "HSE06, relaxed": 4.6}, "range_in_decades": 1.1, "H's_rate_over_D's": 1.1}}}, {"hop": "the proton moves to another O", "saddles_on_the_way": 1, "H_moves_Å": [2.46], "film's_change": {"furthest_move": "O by 0.99 Å", "move_over_0.5_Å": "3 O and 1 In", "bonds_made": "1 In–O and 1 Zn–O"}, "saddle": {"its_unstable_mode_moves_most": "H", "hydrogen": [{"nearest_O_Å": 1.241, "next_O_Å": 1.26, "between_those_O_Å": 2.4, "nearest_O's_metals": "Ga at 1.88 Å (4 O), Ga at 1.92 Å (4 O), In at 2.18 Å (6 O)", "Bader_charge_e": 0.62}], "atoms_within_3.5_Å_of_the_moving_H_xyz": "H 0.00 0.00 0.00; O -1.04 0.09 0.67; O 0.84 -0.75 -0.54; In -0.21 -1.89 1.05; Ga -2.55 0.14 -0.44; O -1.97 -1.24 -1.50; In -0.27 -0.76 -2.67; Ga -1.10 0.62 2.52; O 0.31 -0.58 2.81; Ga 2.45 -1.44 -1.31; O -2.36 1.81 -1.13", "imaginary_wavenumber_cm⁻¹": 1264}, "end": {"hydrogen_is": "a hydroxyl", "hydrogen": [{"nearest_O_Å": 0.972, "next_O_Å": 2.36, "between_those_O_Å": 2.67, "nearest_O's_metals": "Ga at 1.93 Å (4 O), Ga at 1.95 Å (4 O), In at 2.30 Å (6 O)", "Bader_charge_e": 0.62}]}, "end_over_the_start_eV": {"r²SCAN": 0.38, "HSE06": 0.54, "DD-PBE0": 0.58, "HISS": 0.62, "HSE06, relaxed": 0.53}, "barrier_eV": {"r²SCAN": 1.01, "HSE06": 1.17, "DD-PBE0": 1.26, "HISS": 1.33, "HSE06, relaxed": 1.17}, "barrier's_range_across_methods": {"eV": 0.32, "percent_of_their_mean": 27}, "zero-point_change_eV": -0.13, "rates": {"100 °C": {"prefactor_THz": 140.0, "log10_of_the_rate_per_second": {"r²SCAN": 0.5, "HSE06": -1.7, "DD-PBE0": -2.8, "HISS": -3.9, "HSE06, relaxed": -1.7}, "range_in_decades": 4.3, "H's_rate_over_D's": 7.5}, "250 °C": {"prefactor_THz": 22.0, "log10_of_the_rate_per_second": {"r²SCAN": 3.6, "HSE06": 2.1, "DD-PBE0": 1.3, "HISS": 0.5, "HSE06, relaxed": 2.1}, "range_in_decades": 3.1, "H's_rate_over_D's": 3.7}, "400 °C": {"prefactor_THz": 9.5, "log10_of_the_rate_per_second": {"r²SCAN": 5.4, "HSE06": 4.2, "DD-PBE0": 3.6, "HISS": 3.0, "HSE06, relaxed": 4.2}, "range_in_decades": 2.4, "H's_rate_over_D's": 2.7}}}, {"hop": "the proton moves to another O", "saddles_on_the_way": 1, "H_moves_Å": [1.55], "film's_change": {"furthest_move": "O by 1.01 Å", "move_over_0.5_Å": "4 O and 1 In", "bonds_made": "1 In–O and 1 Zn–O"}, "saddle": {"its_unstable_mode_moves_most": "H", "hydrogen": [{"nearest_O_Å": 1.229, "next_O_Å": 1.28, "between_those_O_Å": 2.44, "nearest_O's_metals": "Ga at 1.87 Å (4 O), Ga at 1.96 Å (4 O), In at 2.39 Å (7 O)", "Bader_charge_e": 0.62}], "atoms_within_3.5_Å_of_the_moving_H_xyz": "H 0.00 0.00 0.00; O -0.37 0.08 1.17; O 0.05 -0.55 -1.15; In -1.45 -1.67 -0.05; Ga 1.10 0.53 2.24; Ga -2.08 0.93 1.60; Ga 1.48 -1.30 -2.10; O 2.35 -0.60 1.56; O -2.86 -0.16 0.34; O 0.01 -2.89 1.09; Zn 1.87 -2.38 1.02; O 1.38 2.31 2.12; O -1.64 2.63 1.60", "imaginary_wavenumber_cm⁻¹": 1210}, "end": {"hydrogen_is": "a hydroxyl", "hydrogen": [{"nearest_O_Å": 0.976, "next_O_Å": 2.37, "between_those_O_Å": 2.99, "nearest_O's_metals": "Ga at 1.93 Å (4 O), Ga at 2.03 Å (4 O), In at 2.49 Å (7 O)", "Bader_charge_e": 0.6}]}, "end_over_the_start_eV": {"r²SCAN": 0.56, "HSE06": 0.71, "DD-PBE0": 0.76, "HISS": 0.83, "HSE06, relaxed": 0.7}, "barrier_eV": {"r²SCAN": 1.06, "HSE06": 1.23, "DD-PBE0": 1.36, "HISS": 1.48, "HSE06, relaxed": 1.2}, "barrier's_range_across_methods": {"eV": 0.42, "percent_of_their_mean": 33}, "zero-point_change_eV": -0.15, "rates": {"100 °C": {"prefactor_THz": 1400.0, "log10_of_the_rate_per_second": {"r²SCAN": 0.8, "HSE06": -1.5, "DD-PBE0": -3.2, "HISS": -4.8, "HSE06, relaxed": -1.1}, "range_in_decades": 5.6, "H's_rate_over_D's": 6.8}, "250 °C": {"prefactor_THz": 220.0, "log10_of_the_rate_per_second": {"r²SCAN": 4.1, "HSE06": 2.5, "DD-PBE0": 1.2, "HISS": 0.1, "HSE06, relaxed": 2.8}, "range_in_decades": 4.0, "H's_rate_over_D's": 3.6}, "400 °C": {"prefactor_THz": 92.0, "log10_of_the_rate_per_second": {"r²SCAN": 6.0, "HSE06": 4.8, "DD-PBE0": 3.8, "HISS": 2.9, "HSE06, relaxed": 5.0}, "range_in_decades": 3.1, "H's_rate_over_D's": 2.7}}}]}, {"charge": "−1", "start": {"hydrogen_is": "H on metal", "hydrogen": [{"nearest_O_Å": 2.774, "its_metals": "In at 1.75 Å (4 O)", "Bader_charge_e": -0.38}]}, "search": "43 relaxations at neighbouring places, 24 NEBs and 26 saddles", "ionising": "It can give electrons to the conduction band, as it becomes a hydroxyl. In r²SCAN the lowest such way found has its top 2.03 eV over the start. That is only an upper bound, and has no rate, since the band lies well over its true edge at this k-point.", "hops": [{"hop": "H moves among the metals", "saddles_on_the_way": 2, "H_moves_Å": [1.88], "film's_change": {"furthest_move": "Ga by 1.17 Å", "move_over_0.5_Å": "1 Ga, 1 Zn and 1 O", "bonds_broken": "1 Ga–O and 2 Zn–O", "bonds_made": "1 Zn–O"}, "saddle": {"its_unstable_mode_moves_most": "Ga", "hydrogen": [{"nearest_O_Å": 2.465, "its_metals": "In at 1.92 Å (4 O), Ga at 2.05 Å (3 O)", "Bader_charge_e": -0.46}], "atoms_within_3.5_Å_of_the_moving_H_xyz": "H 0.00 0.00 0.00; In 1.10 -1.52 -0.41; Ga 0.52 1.98 0.09; O 1.34 1.31 1.61; O 0.73 1.84 -1.68; O 0.62 -1.14 -2.37; O 1.39 -1.82 1.66; Ga 1.11 -0.30 2.60; Zn 0.50 0.59 -3.17; O -0.73 3.21 0.84", "imaginary_wavenumber_cm⁻¹": 130}, "end": {"hydrogen_is": "H on metal", "hydrogen": [{"nearest_O_Å": 2.791, "its_metals": "Ga at 1.56 Å (3 O)", "Bader_charge_e": -0.39}]}, "end_over_the_start_eV": {"r²SCAN": -0.26, "HSE06": -0.35, "DD-PBE0": -0.37, "HISS": -0.43, "HSE06, relaxed": -0.35}, "barrier_eV": {"r²SCAN": 0.35, "HSE06": 0.35, "DD-PBE0": 0.36, "HISS": 0.36, "HSE06, relaxed": 0.35}, "barrier's_range_across_methods": {"eV": 0.02, "percent_of_their_mean": 5}, "repeats": [{"method": "Exact exchange with RPA correlation in our DFT code, on r²SCAN's orbitals, with a screening cutoff of 200 eV and at the same k-point and structures. The program warns of so coarse a mesh, but in one InGaZnO₄ cell a 2×2×2 one moved a level and two barriers by under 0.01 eV (about 1% of a barrier).", "barrier_eV": 0.41}], "zero-point_change_eV": 0.01, "rates": {"100 °C": {"prefactor_THz": 0.46, "log10_of_the_rate_per_second": {"r²SCAN": 6.9, "HSE06": 7.0, "DD-PBE0": 6.8, "HISS": 6.8, "HSE06, relaxed": 7.0}, "range_in_decades": 0.2, "H's_rate_over_D's": 1.1}, "250 °C": {"prefactor_THz": 0.44, "log10_of_the_rate_per_second": {"r²SCAN": 8.3, "HSE06": 8.3, "DD-PBE0": 8.2, "HISS": 8.2, "HSE06, relaxed": 8.3}, "range_in_decades": 0.2, "H's_rate_over_D's": 1.1}, "400 °C": {"prefactor_THz": 0.42, "log10_of_the_rate_per_second": {"r²SCAN": 9.0, "HSE06": 9.0, "DD-PBE0": 8.9, "HISS": 8.9, "HSE06, relaxed": 9.0}, "range_in_decades": 0.1, "H's_rate_over_D's": 1.1}}}, {"hop": "from H on metal to a hydroxyl", "saddles_on_the_way": 2, "H_moves_Å": [2.88], "film's_change": {"furthest_move": "O by 0.86 Å", "move_over_0.5_Å": "1 O", "bonds_broken": "1 In–O"}, "saddle": {"its_unstable_mode_moves_most": "H", "hydrogen": [{"nearest_O_Å": 1.447, "next_O_Å": 2.68, "between_those_O_Å": 3.03, "nearest_O's_metals": "Ga at 1.86 Å (4 O), Zn at 2.02 Å (4 O), Ga at 2.07 Å (5 O)", "its_metals": "In at 1.77 Å (3 O), Ga at 2.17 Å (4 O)", "Bader_charge_e": 0.03}], "atoms_within_3.5_Å_of_the_moving_H_xyz": "H 0.00 0.00 0.00; O 0.96 0.00 1.08; In -0.19 0.00 -1.76; Ga 0.08 1.58 1.48; Zn 1.41 -1.97 1.13; O 2.02 -0.16 -1.75; O -0.24 -2.83 0.86; O -1.50 1.32 2.30; O 0.19 -2.12 -2.25; O 0.17 3.10 0.32; Ga 2.77 0.45 1.97; Ga 2.01 -1.99 -1.98", "imaginary_wavenumber_cm⁻¹": 953}, "end": {"hydrogen_is": "a hydroxyl", "hydrogen": [{"nearest_O_Å": 0.968, "next_O_Å": 2.05, "between_those_O_Å": 2.6, "nearest_O's_metals": "Ga at 1.92 Å (4 O), Zn at 2.00 Å (4 O)", "Bader_charge_e": 0.57}], "trapped_electrons": {"of_the_highest_filled_level": "In with 3 O has 34% (and gains 0.85 e), Ga with 4 O has 9% (and gains 0.19 e)", "closest_of_those_metals": "In–Ga at 2.87 Å, against 3.43 in the perfect film"}}, "end_over_the_start_eV": {"r²SCAN": 0.03, "HSE06": 0.02, "DD-PBE0": 0.13, "HISS": 0.24, "HSE06, relaxed": 0.02}, "barrier_eV": {"r²SCAN": 1.08, "HSE06": 1.2, "DD-PBE0": 1.34, "HISS": 1.49, "HSE06, relaxed": 1.2}, "barrier's_range_across_methods": {"eV": 0.4, "percent_of_their_mean": 32}, "zero-point_change_eV": -0.06, "rates": {"100 °C": {"prefactor_THz": 77.0, "log10_of_the_rate_per_second": {"r²SCAN": -0.7, "HSE06": -2.4, "DD-PBE0": -4.3, "HISS": -6.2, "HSE06, relaxed": -2.4}, "range_in_decades": 5.5, "H's_rate_over_D's": 2.1}, "250 °C": {"prefactor_THz": 40.0, "log10_of_the_rate_per_second": {"r²SCAN": 3.2, "HSE06": 2.0, "DD-PBE0": 0.7, "HISS": -0.7, "HSE06, relaxed": 2.0}, "range_in_decades": 3.9, "H's_rate_over_D's": 1.7}, "400 °C": {"prefactor_THz": 30.0, "log10_of_the_rate_per_second": {"r²SCAN": 5.4, "HSE06": 4.5, "DD-PBE0": 3.4, "HISS": 2.4, "HSE06, relaxed": 4.5}, "range_in_decades": 3.0, "H's_rate_over_D's": 1.5}}, "notes": ["At the end, in r²SCAN, the highest filled level lies over the conduction edge or within 0.3 eV of it, so in a larger cell the band may take its electrons."]}]}], "note_on_the_runs": "A run of rough relaxations has up to four, with the time of all and the steps of the longest.", "run_times": ["rough r²SCAN relaxations of a search, in our DFT code, 16 runs (169 atoms): 155 to 823 s each on 8 vCPUs (AMD EPYC).", "rough r²SCAN bands, with their saddles and descents, in our DFT code, 50 runs (169 atoms): 220 to 3,680 s each on 8 vCPUs (AMD EPYC, Intel Xeon).", "r²SCAN saddle search and single point, in our DFT code, 6 runs (169 atoms): 340 to 1,065 s each on 8 vCPUs (AMD EPYC, Intel Xeon).", "single points in HSE06, DD-PBE0, HISS, with the search for lower states, in our DFT code (169 atoms): 52 s on one H100.", "HSE06 saddle search and single point, in our DFT code, 5 runs (169 atoms): 41 to 52 s each on one H200.", "r²SCAN relaxation and single point, in our DFT code, 5 runs (169 atoms): 225 to 304 s each on 8 vCPUs (AMD EPYC).", "single points in HSE06, DD-PBE0, HISS, with the search for lower states, in our DFT code, 9 runs (169 atoms): 40 to 61 s each on one H200.", "HSE06 relaxation and single point, in our DFT code, 5 runs (169 atoms): 24 to 36 s each on one H200.", "the whole cell's rough r²SCAN force constants, by finite differences, in our DFT code, 7 runs (169 atoms): 208 to 249 s each on one H200.", "single point with r²SCAN, then the RPA, in our DFT code, 4 runs (169 atoms): 123 to 129 s each on one H200."]}